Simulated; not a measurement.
{"series": "CH2C(O)O* → CH2* + CO2*, on the clean faces of conductors", "what_changes": "the face", "about": "These values are gathered from the members' own records, and the series may have further members that aren't given here. A pair of members is compared in the methods that have both. The methods disagree on it if two put it in opposite orders, each by more than any stated margin, and it's otherwise too close to tell if one is within that margin. Signs are counted likewise. A percentage is null where the mean size is within the margin. Agreement between methods doesn't show that they're right.", "quantities": [{"quantity": "the reaction's energy, in eV", "methods_and_checks": ["Plane-wave PAW DFT. rev-vdW-DF2 made the structures and vibrations, from starts that learned potentials proposed, and r²SCAN+rVV10, optB88-vdW and RPBE are single points on those structures. optB88-vdW is close kin to rev-vdW-DF2, so their agreement shows little, and RPBE has no dispersion, so it binds large fragments too weakly. A star marks what is adsorbed. Each fragment is alone in its cell on a clean face, where a film that grows is crowded and rough. Energies are electronic, with no zero-point energy unless they say so. Against 9 binding energies of H, O and small molecules on Ru, Rh and Ir, derived from measurements, the mean absolute error was 0.33 eV (29% of the mean size) in rev-vdW-DF2, 0.49 (43%) in r²SCAN+rVV10, 0.33 (29%) in optB88-vdW and 0.29 (25%) in RPBE. In rev-vdW-DF2, all of them were too strong. RPBE's error is mostly that of NH₃ and two alkanes, which it binds too weakly or not at all. In rev-vdW-DF2, 7 differences between them of over 0.2 eV (0.61 on average) were 25% off, and 100% had the right sign. So rev-vdW-DF2 missed our pass mark (0.2 eV and 25%, with differences under 50% off and 85% right in sign). Trends between faces are barely tested. No measured case had a halogen, a precursor or a large ligand, or was on Mo or a compound."], "members": [{"member": "Co(0001)", "rev-vdW-DF2": 0.32, "r²SCAN+rVV10": 0.78, "optB88-vdW": 0.31, "RPBE": -0.37}, {"member": "Cu(111)", "rev-vdW-DF2": 0.57, "r²SCAN+rVV10": 0.83, "optB88-vdW": 0.58, "RPBE": -0.08}, {"member": "Mo(111)", "rev-vdW-DF2": 0.3, "r²SCAN+rVV10": 0.33, "optB88-vdW": 0.3, "RPBE": 0.2}, {"member": "Ni(111)", "rev-vdW-DF2": 0.13, "r²SCAN+rVV10": 0.6, "optB88-vdW": 0.14, "RPBE": -0.51}, {"member": "Ru(0001)", "rev-vdW-DF2": 0.28, "r²SCAN+rVV10": 0.27, "optB88-vdW": 0.4, "RPBE": 0.34}], "agreement": {"margin": 0.05, "all methods but RPBE": {"on_each_member's_sign": {"agree": 5, "disagree": 0}, "on_each_pair's_order": {"agree": 4, "disagree": 4, "too_close_to_tell": 2}}, "all methods": {"on_each_member's_sign": {"agree": 2, "disagree": 3}, "on_each_pair's_order": {"agree": 2, "disagree": 7, "too_close_to_tell": 1}}, "r²SCAN+rVV10 against rev-vdW-DF2": {"on_each_member's_sign": {"agree": 5, "disagree": 0}, "on_each_pair's_order": {"agree": 4, "disagree": 2, "too_close_to_tell": 4}, "mean_difference": 0.242, "mean_absolute_difference_as_percent_of_the_mean_size": 76.9, "mean_absolute_difference_in_changes_between_members_as_percent_of_their_mean_size": 151.1}, "optB88-vdW against rev-vdW-DF2": {"on_each_member's_sign": {"agree": 5, "disagree": 0}, "on_each_pair's_order": {"agree": 7, "disagree": 0, "too_close_to_tell": 3}, "mean_difference": 0.026, "mean_absolute_difference_as_percent_of_the_mean_size": 9.4, "mean_absolute_difference_in_changes_between_members_as_percent_of_their_mean_size": 29.3}, "RPBE against rev-vdW-DF2": {"on_each_member's_sign": {"agree": 2, "disagree": 3}, "on_each_pair's_order": {"agree": 5, "disagree": 2, "too_close_to_tell": 3}, "mean_difference": -0.404, "mean_absolute_difference_as_percent_of_the_mean_size": 133.8, "mean_absolute_difference_in_changes_between_members_as_percent_of_their_mean_size": 222.8}}}, {"quantity": "the barrier, as the rise from the reactants to the highest of them, the top and the products, in eV", "methods_and_checks": ["Plane-wave PAW DFT. rev-vdW-DF2 made the structures and vibrations, from starts that learned potentials proposed, and r²SCAN+rVV10, optB88-vdW and RPBE are single points on those structures. optB88-vdW is close kin to rev-vdW-DF2, so their agreement shows little, and RPBE has no dispersion, so it binds large fragments too weakly. A star marks what is adsorbed. Each fragment is alone in its cell on a clean face, where a film that grows is crowded and rough. Energies are electronic, with no zero-point energy unless they say so. Against 15 barriers of small molecules on Ru, Rh, Ir and NiAl, derived from measurements (three are those of functionals that match molecular beams, one of them RPBE), the mean absolute error was 0.41 eV (46% of the mean size) in rev-vdW-DF2, 0.50 (55%) in r²SCAN+rVV10, 0.35 (39%) in optB88-vdW and 0.16 (18%) in RPBE. On average rev-vdW-DF2 put the 7 from the gas 0.56 eV (77%) too low, the 5 splittings on the surface 0.29 eV (31%) too low and the 3 recombinations 0.28 eV (22%) too high. In rev-vdW-DF2, 29 differences between them of over 0.2 eV (0.87 on average) were 58% off, and 86% had the right sign. So rev-vdW-DF2 missed our pass mark (0.2 eV and 25%, with differences under 50% off and 85% right in sign). RPBE met it. Trends between faces are barely tested. No measured case had a halogen, a precursor or a large ligand, or was on Mo or a silicide."], "members": [{"member": "Co(0001)", "rev-vdW-DF2": 0.67, "r²SCAN+rVV10": 0.92, "optB88-vdW": 0.73, "RPBE": 0.68}, {"member": "Cu(111)", "rev-vdW-DF2": 1.08, "r²SCAN+rVV10": 1.25, "optB88-vdW": 1.11, "RPBE": 0.81}, {"member": "Mo(111)", "rev-vdW-DF2": 1.22, "r²SCAN+rVV10": 1.29, "optB88-vdW": 1.24, "RPBE": 1.27}, {"member": "Ni(111)", "rev-vdW-DF2": 0.66, "r²SCAN+rVV10": 0.81, "optB88-vdW": 0.72, "RPBE": 0.58}, {"member": "Ru(0001)", "rev-vdW-DF2": 1.12, "r²SCAN+rVV10": 1.24, "optB88-vdW": 1.19, "RPBE": 1.03}], "agreement": {"margin": 0.05, "all methods but RPBE": {"on_each_member's_sign": {"agree": 5, "disagree": 0}, "on_each_pair's_order": {"agree": 6, "disagree": 0, "too_close_to_tell": 4}}, "all methods": {"on_each_member's_sign": {"agree": 5, "disagree": 0}, "on_each_pair's_order": {"agree": 6, "disagree": 0, "too_close_to_tell": 4}}, "r²SCAN+rVV10 against rev-vdW-DF2": {"on_each_member's_sign": {"agree": 5, "disagree": 0}, "on_each_pair's_order": {"agree": 6, "disagree": 0, "too_close_to_tell": 4}, "mean_difference": 0.152, "mean_absolute_difference_as_percent_of_the_mean_size": 16.0, "mean_absolute_difference_in_changes_between_members_as_percent_of_their_mean_size": 26.1}, "optB88-vdW against rev-vdW-DF2": {"on_each_member's_sign": {"agree": 5, "disagree": 0}, "on_each_pair's_order": {"agree": 7, "disagree": 0, "too_close_to_tell": 3}, "mean_difference": 0.048, "mean_absolute_difference_as_percent_of_the_mean_size": 5.1, "mean_absolute_difference_in_changes_between_members_as_percent_of_their_mean_size": 8.3}, "RPBE against rev-vdW-DF2": {"on_each_member's_sign": {"agree": 5, "disagree": 0}, "on_each_pair's_order": {"agree": 8, "disagree": 0, "too_close_to_tell": 2}, "mean_difference": -0.076, "mean_absolute_difference_as_percent_of_the_mean_size": 10.5, "mean_absolute_difference_in_changes_between_members_as_percent_of_their_mean_size": 47.1}}}]}